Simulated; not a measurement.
{"formula": "Na2PSe2S", "space_group": "C2/m", "property": "orbital make-up of the electronic states", "method": {"name": "r²SCAN+rVV10, with Löwdin's projections of the states", "program": "our DFT code", "known_error": "In our tests on 61 crystals, our DFT code and VASP agreed within 0.05 eV on a centre and 1 point on a share nine times in ten, but another choice of orbitals often changes a share by 10 to 60% of itself, and typically moves a centre by 0.1 eV, or by 0.3 for an early metal's d and 0.7 for a metal's p."}, "notes": ["Our DFT code projects the states on free atoms' orbitals, made orthogonal by Löwdin's method, and our own script averages over energy, so counts and shares are approximate.", "A shell's centre is the mean energy of the middle 80% of its filled states, over all its element's atoms, and its marks are the means around their 10% and 90% points. Its count includes its share of the bonds, so a formally empty shell has one too.", "Energies are from the valence-band top, and states are counted down to −17 eV. A shell may have gaps between its marks, so its centre is a mean and needn't be a level. Weight in a distant band can pull a mark far out, and the centre too.", "The shares of the highest filled and the lowest empty state are means over any states that are degenerate with them. Those within 0.3 eV can differ, since a flatter band nearby can outweigh that state.", "These states are calculated without spin–orbit coupling, which would split Se 4p.", "The remaining notes are on the crystal's structure and ground state.", "The gap in r²SCAN+rVV10 is typically 20 to 30% too narrow, by our tests."], "caution": "Some of these results are doubtful; see the notes after them.", "values": {"filled_shells": {"P 3p": {"electrons_per_atom": 3.0, "centre_eV": null, "lower_mark_eV": null, "upper_mark_eV": -3.2}, "Se 4p": {"electrons_per_atom": 4.7, "centre_eV": -1.85, "lower_mark_eV": -5.2, "upper_mark_eV": -0.5}, "S 3p": {"electrons_per_atom": 4.8, "centre_eV": -2.51, "lower_mark_eV": -5.6, "upper_mark_eV": -0.9}}, "shares_within_0.3_eV_of_the_valence_band_top_percent": {"Se 4p": 89, "S 3p": 10, "the rest": 1}, "shares_within_0.3_eV_of_the_conduction_band_bottom_percent": {"Se 4p": 35, "P 3p": 10, "S 3p": 7, "the rest": 49}, "shares_of_the_highest_filled_state_percent": {"Se 4p": 89, "S 3p": 10, "the rest": 1}, "shares_of_the_lowest_empty_state_percent": {"Se 4p": 29, "P 3p": 14, "S 3p": 2, "the rest": 54}}, "structure": {"cell": {"a": 6.804, "b": 11.726, "c": 7.729, "beta": 108.3}, "sites": [["Na", "4g", 0, 0.16, 0], ["Na", "4h", 0, 0.3319, 0.5], ["P", "4i", 0.4479, 0, 0.8444], ["Se", "8j", 0.2364, 0.3455, 0.2376], ["S", "4i", 0.2933, 0, 0.2335]], "relaxed_in": "r²SCAN+rVV10", "starting_structure": "a calculated one, made by putting other elements into a structure from the Materials Project or the Crystallography Open Database and relaxing it with the learned potential PET-OMat"}, "ground_state": {"method": "r²SCAN+rVV10", "program": "our DFT code", "energy_above_hull_meV_per_atom": 7, "magnetic_order": "none"}, "notes_on_the_results": {"notes": ["Part of P 3p lies far down, among the s bands, which pull its lower mark down to −12.8 eV, and can pull its centre too, which comes out at −6.70 eV, so neither is given as a value.", "The rest of the states lies in shells that aren't named, such as most elements' outer s, or in no orbital, as between the atoms. At the conduction-band bottom it is so large that the named shells are a poor description. Most metals' empty p shells aren't projected on, so their neighbours' counts and shares take in part of that weight."]}, "run_times": {"this_property": ["Our DFT code, r²SCAN+rVV10 single point with density of states (12 atoms, 100 k-points, 800-point k-mesh for the density of states): 54 s on 16 vCPUs (Intel Xeon)."]}}